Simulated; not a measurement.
{"formula": "In3GaSn", "space_group": "P2_1/m", "property": "Bader charges", "method": {"name": "r²SCAN, with Bader's analysis of the density", "program": "our DFT code", "known_error": "In our tests on over 100 crystals, our DFT code's and VASP's mean charges of an element differed by 0.01 e in the median, and by about 0.3 e at most, in perchlorates, where our DFT code's match a calculation with all the electrons."}, "notes": ["A Bader charge is not an oxidation state: in a salt it's usually smaller, and in an alloy it also counts how the atoms share the space.", "Our own script averages the atoms' charges, and gives any maximum of the density on a bond between two like atoms of a non-metal or metalloid to those atoms.", "Electrons between the atoms, as in an electride, count as an atom's unless the density has a maximum there.", "The values leave out spin–orbit coupling.", "The remaining notes are on the crystal's structure and ground state.", "r²SCAN puts grey tin, the reference for Sn, about 0.1 eV per atom too far below white tin, the metal (against the real difference in Mehl et al., arXiv:2010.07168). So a metal's formation energy can be about 0.1 eV too high for each Sn atom, as our fit to measured intermetallics also finds, with a wide scatter. That changes its energy above the hull only where elemental Sn is a competing phase."], "caution": "The crystal's structure or ground state is in some doubt; see the notes after the results.", "values": {"mean_charges_e": {"In": 0.13, "Ga": -0.27, "Sn": -0.13}, "mean_basin_volumes_Å3": {"In": 25.5, "Ga": 22.1, "Sn": 28.3}}, "structure": {"cell": {"a": 4.265, "b": 6.572, "c": 9.288, "beta": 102.75}, "sites": [["In", "2e", 0.2176, 0.25, 0.4347], ["In", "4f", 0.3922, -0.0163, 0.7853], ["Ga", "2e", 0.8239, 0.25, 0.6489], ["Sn", "2e", 0.9834, 0.25, 0.9738]], "relaxed_in": "r²SCAN", "starting_structure": "a calculated one from the Alexandria database"}, "ground_state": {"method": "r²SCAN", "program": "our DFT code", "energy_above_hull_meV_per_atom": 87, "magnetic_order": "none"}, "notes_on_the_results": {"notes": ["The remaining notes are on the crystal's structure and ground state.", "The crystal's relaxation moved far from the starting structure."]}, "run_times": {"this_property": ["Our DFT code, r²SCAN single point with Bader charges (10 atoms, 360 k-points): 21 s on 16 vCPUs (Intel Xeon)."]}}